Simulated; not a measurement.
{"material": "amorphous SiO₂/largely crystalline HfO₂ with an oxide layer of 75% P and 25% Sr", "family": "dipole layers between amorphous silica and largely crystalline hafnia", "design": {"dopant": "Sr", "codopant": "P", "share": 75}, "added_cations_1e14_per_cm2": {"P": 5.44, "Sr": 1.81}, "method": "Learned potentials made this structure. NEP89 quenched the two films, and PET-MAD relaxed them, and then, with every mass set to 25 u, melted the middle of the stack at 5000 K, held it at 3200 K for 4.5 ps, cooled it to 1400 K in 9 ps and then to 100 K, and relaxed it. r²SCAN at 500 eV (PAW, Γ point, dipole correction) then relaxed it for up to 12 steps, towards 0.12 eV/Å. Atoms tagged 0 stayed where the potentials put them, and those tagged 2 moved as one body. The undoped stacks' and crystalline oxides' values were calculated beforehand in the DFT code, with the same PAW files. A threshold shift is the vacuum step of a blank, which is the same stack with a layer of HfO₂, less this stack's. In trials with P alone, no chain of bonds joined the silica to the hafnia in 3 of 16 cells. The shift of such a cell is that of two separate faces with the oxide between them, and not of a bonded gate stack.", "check_against_measurements": "This method missed its check: for six elements, differences between mean shifts were 0.32 V off, where 0.25 was allowed and predicting no change gives 0.44. That supports a large change's direction, and not its size. The other quantities are unchecked. No measured shift was compared for P. Measured with Sr alone, in other stacks: the most negative of five caps of unknown dose (Kirsch et al., Applied Physics Letters, 2008), whose shifts were 0.25 to 0.6 V in size (Sivasubramani et al., VLSI Symposium 2007).", "limits": "There is no silicon channel, gate metal or fixed charge, and the layer was put at the interface by hand. The potentials have no explicit long-range electrostatics. PET-MAD's energies favour large dipoles more than r²SCAN's do, so it probably exaggerates differences between layers. The slab's free faces can set its gap. The melt's height is fixed by an assumed volume for each oxide, which the added thickness mostly repeats.", "note": "This is one small glass. Its step scatters from glass to glass by 0.6 to 1.2 V, depending on the layer, so only the mean of many is a prediction. A state's shares are as the DFT code divides it among the atoms, and another division would give other shares.", "zero_of_the_shifts": "The blank only adds HfO₂ to HfO₂, which should shift nothing, yet its vacuum step lies 0.26 ± 0.05 V from that of the stack with no layer, for an unknown cause. So the zero of these shifts is unsure by about that much, and those from the blank were mostly more negative than the measured ones.", "threshold_shift_of_all_cells_V": {"mean": -0.526, "standard_error": 0.096, "cells": 126, "mean_from_the_stack_with_no_layer": -0.262}, "r2SCAN": {"vacuum_step_hafnia_less_silica_eV": -1.83, "slab_gap_eV": 3.495, "highest_filled_state_shares": {"O": 0.96, "Si": 0.04, "Hf": 0.0, "P": 0.0, "Sr": 0.0}, "lowest_empty_state_shares": {"O": 0.37, "Si": 0.0, "Hf": 0.63, "P": 0.0, "Sr": 0.0}, "threshold_shift_V": 0.441, "largest_force_left_eV_per_angstrom": 0.365, "dopants": {"P": {"effective_coordination_number": 3.93, "oxygen_bond_angstrom": 1.539, "share_of_its_oxygens_on_Si": 0.08, "share_of_its_oxygens_on_Hf": 0.71}, "Sr": {"effective_coordination_number": 4.06, "oxygen_bond_angstrom": 2.52, "share_of_its_oxygens_on_Si": 0.22, "share_of_its_oxygens_on_Hf": 0.44}}, "Si_O_Si_bridges": 46, "oxygens_on_one_Si": 5, "O_O_bonds": 0}, "structure_from_the_learned_potentials": {"cell_angstrom": [10.5, 10.5, 30.0], "elements": "O O O Si O O Si Si O O O O O O Si O O Si Si O O O Si O O Si Si Si Si O O O Si Si O O O O O O O O O Si O Si O O O O O O Si Si Si O Si O Si O Si O O Si O Si Si O O O O O O O Hf O O O Hf O O O Hf O O O O Hf Hf Hf O Hf Hf Hf O Hf Hf O Hf O Hf Hf O O O Hf Hf O O O O O Hf O O O Hf O O O Hf Hf O Hf O Hf Hf O O O O O O O O O Hf O O O O O O O O O P O O O P P O O O P Sr P O P O O O Sr O O O O O", "tags": "0010101110110011100001100000111101010111100011001100110001111111000011002121222112111212221121211121112122122111121222122221211111122211222212121111111111111111111111111", "positions_angstrom": [[1.993, 1.491, 8.875], [4.124, 2.274, 7.478], [1.89, 9.409, 12.061], [9.264, 4.665, 5.954], [8.54, 9.264, 10.274], [5.684, 2.677, 5.447], [4.445, 9.805, 9.527], [4.562, 3.217, 11.15], [7.965, 1.253, 9.955], [8.797, 4.752, 7.508], [5.591, 7.1, 12.313], [0.954, 5.892, 9.96], [2.145, 7.383, 7.938], [10.11, 0.345, 8.63], [6.315, 5.538, 10.311], [9.937, 9.68, 12.26], [3.565, 3.263, 9.87], [0.971, 0.713, 7.868], [4.201, 2.12, 5.872], [4.209, 0.537, 5.51], [8.827, 8.846, 5.963], [3.962, 3.185, 12.693], [8.623, 10.474, 9.199], [0.707, 1.694, 6.585], [6.186, 9.282, 5.943], [2.077, 8.446, 6.705], [9.853, 7.606, 6.273], [4.667, 9.713, 6.331], [3.072, 2.376, 13.832], [4.457, 9.172, 12.349], [7.756, 5.482, 11.088], [6.559, 4.646, 8.961], [0.854, 7.152, 8.903], [8.689, 4.174, 11.22], [7.365, 2.613, 7.577], [5.32, 4.634, 11.24], [4.688, 10.034, 7.919], [3.767, 8.379, 10.01], [0.128, 7.258, 12.068], [0.717, 8.466, 9.915], [2.999, 0.887, 13.189], [10.065, 7.369, 7.9], [2.804, 2.816, 5.299], [7.881, 3.848, 8.495], [3.619, 0.368, 10.527], [7.252, 1.588, 11.358], [1.689, 9.894, 7.31], [1.978, 3.761, 7.576], [10.087, 4.613, 11.862], [5.797, 6.985, 9.975], [3.549, 8.567, 6.03], [7.71, 10.076, 7.967], [3.285, 10.213, 12.032], [0.677, 5.808, 11.601], [2.926, 2.761, 8.445], [8.186, 3.61, 5.28], [1.425, 3.113, 6.191], [5.873, 9.501, 10.289], [8.371, 9.468, 11.881], [7.52, 0.293, 12.292], [5.104, 8.165, 11.046], [7.942, 2.948, 12.057], [5.707, 2.043, 11.145], [0.567, 8.725, 11.519], [9.304, 6.249, 5.537], [7.235, 2.443, 5.955], [7.643, 9.903, 6.356], [7.726, 0.898, 5.664], [8.89, 3.584, 9.728], [1.803, 5.503, 12.715], [0.268, 4.088, 5.62], [0.856, 7.983, 5.722], [8.365, 4.825, 24.667], [1.508, 1.586, 17.325], [1.821, 3.073, 24.291], [2.089, 1.114, 20.486], [8.362, 1.326, 24.663], [0.349, 10.074, 22.906], [9.736, 8.323, 23.192], [1.722, 4.389, 16.775], [5.816, 5.924, 17.152], [0.347, 3.075, 22.904], [0.474, 8.119, 18.82], [0.216, 10.081, 18.635], [9.858, 3.177, 18.896], [3.072, 10.08, 22.708], [4.573, 1.289, 21.071], [1.821, 10.074, 24.293], [1.822, 6.572, 24.287], [7.072, 6.573, 24.295], [7.815, 8.139, 12.643], [3.016, 2.782, 17.167], [4.487, 8.325, 23.189], [3.401, 10.02, 20.616], [3.116, 8.326, 24.659], [5.991, 1.3, 18.99], [3.076, 6.68, 20.567], [9.771, 1.51, 20.94], [7.068, 3.073, 24.292], [2.035, 8.605, 20.054], [3.506, 2.926, 20.443], [1.51, 5.17, 14.66], [0.672, 1.324, 24.719], [1.981, 3.347, 19.23], [3.116, 4.823, 24.657], [9.735, 1.324, 23.192], [0.572, 1.399, 19.253], [5.924, 8.327, 24.72], [5.597, 3.072, 22.901], [6.619, 5.494, 19.521], [5.171, 9.753, 19.399], [1.32, 6.075, 19.719], [8.599, 3.058, 20.563], [3.074, 6.575, 22.703], [6.809, 8.306, 20.92], [5.6, 6.575, 22.905], [4.483, 1.323, 23.192], [0.674, 4.826, 24.717], [2.846, 6.463, 15.338], [8.323, 10.074, 22.708], [7.07, 10.074, 24.291], [9.733, 4.824, 23.192], [8.366, 8.324, 24.665], [0.658, 4.698, 18.455], [0.674, 8.321, 24.718], [7.997, 6.621, 20.595], [6.221, 7.976, 16.52], [7.208, 5.881, 13.744], [4.232, 8.135, 16.607], [6.773, 2.686, 20.072], [9.517, 7.73, 20.189], [8.322, 6.574, 22.709], [0.35, 6.573, 22.898], [5.923, 4.824, 24.716], [6.956, 8.141, 18.515], [3.93, 4.805, 21.078], [4.486, 4.823, 23.187], [5.921, 1.323, 24.718], [3.068, 3.069, 22.704], [3.114, 1.325, 24.667], [9.158, 4.933, 21.005], [8.319, 3.077, 22.707], [4.197, 8.257, 21.201], [5.602, 10.075, 22.899], [9.778, 6.085, 17.8], [7.438, 10.41, 19.579], [6.618, 9.122, 19.642], [8.061, 6.966, 16.146], [6.796, 1.806, 17.288], [8.703, 0.722, 16.033], [5.382, 5.496, 18.548], [2.782, 7.785, 16.21], [3.827, 2.519, 15.31], [6.538, 9.998, 16.459], [2.14, 8.89, 15.436], [9.522, 6.866, 16.449], [6.209, 3.716, 14.074], [6.722, 7.238, 13.346], [10.315, 6.101, 15.349], [7.204, 0.868, 16.058], [6.624, 1.528, 14.834], [10.078, 8.25, 16.8], [4.649, 4.127, 18.502], [0.382, 10.429, 15.847], [6.2, 8.038, 14.532], [4.39, 6.556, 19.084], [4.036, 1.733, 18.61], [2.0, 7.442, 17.503], [1.707, 3.187, 14.174]]}, "structure_after_r2SCAN": {"cell_angstrom": [10.5, 10.5, 30.0], "elements": "O O O Si O O Si Si O O O O O O Si O O Si Si O O O Si O O Si Si Si Si O O O Si Si O O O O O O O O O Si O Si O O O O O O Si Si Si O Si O Si O Si O O Si O Si Si O O O O O O O Hf O O O Hf O O O Hf O O O O Hf Hf Hf O Hf Hf Hf O Hf Hf O Hf O Hf Hf O O O Hf Hf O O O O O Hf O O O Hf O O O Hf Hf O Hf O Hf Hf O O O O O O O O O Hf O O O O O O O O O P O O O P P O O O P Sr P O P O O O Sr O O O O O", "tags": "0010101110110011100001100000111101010111100011001100110001111111000011002121222112111212221121211121112122122111121222122221211111122211222212121111111111111111111111111", "positions_angstrom": [[1.993, 1.491, 8.875], [4.124, 2.274, 7.478], [1.998, 9.304, 12.148], [9.264, 4.665, 5.954], [8.645, 9.245, 10.24], [5.684, 2.677, 5.447], [4.494, 9.763, 9.507], [4.673, 3.208, 11.04], [8.037, 1.239, 9.952], [8.797, 4.752, 7.508], [5.777, 7.055, 12.239], [0.937, 5.857, 9.906], [2.145, 7.383, 7.938], [10.11, 0.345, 8.63], [6.368, 5.531, 10.269], [10.066, 9.608, 12.27], [3.613, 3.27, 9.824], [0.971, 0.713, 7.868], [4.201, 2.12, 5.872], [4.209, 0.537, 5.51], [8.827, 8.846, 5.963], [4.018, 3.089, 12.516], [8.644, 10.464, 9.178], [0.707, 1.694, 6.585], [6.186, 9.282, 5.943], [2.077, 8.446, 6.705], [9.853, 7.606, 6.273], [4.667, 9.713, 6.331], [3.322, 2.232, 13.678], [4.592, 9.056, 12.313], [7.818, 5.468, 11.024], [6.555, 4.634, 8.926], [0.854, 7.152, 8.903], [8.718, 4.143, 11.207], [7.365, 2.613, 7.577], [5.363, 4.647, 11.184], [4.688, 10.034, 7.919], [3.843, 8.326, 9.991], [0.329, 7.162, 12.12], [0.781, 8.441, 9.941], [3.205, 0.695, 13.224], [10.065, 7.369, 7.9], [2.804, 2.816, 5.299], [7.881, 3.848, 8.495], [3.661, 0.294, 10.534], [7.323, 1.56, 11.347], [1.689, 9.894, 7.31], [1.978, 3.761, 7.576], [10.12, 4.571, 11.851], [5.893, 6.984, 9.897], [3.549, 8.567, 6.03], [7.71, 10.076, 7.967], [3.411, 10.08, 12.013], [0.756, 5.704, 11.542], [2.926, 2.761, 8.445], [8.186, 3.61, 5.28], [1.425, 3.113, 6.191], [5.941, 9.484, 10.237], [8.504, 9.438, 11.836], [7.624, 0.236, 12.25], [5.226, 8.121, 10.981], [7.996, 2.918, 12.067], [5.802, 2.023, 11.024], [0.687, 8.634, 11.541], [9.304, 6.249, 5.537], [7.235, 2.443, 5.955], [7.643, 9.903, 6.356], [7.726, 0.898, 5.664], [8.898, 3.556, 9.714], [1.964, 5.268, 12.513], [0.268, 4.088, 5.62], [0.856, 7.983, 5.722], [9.008, 4.415, 24.13], [2.0, 1.203, 16.871], [2.464, 2.662, 23.754], [2.726, 0.73, 19.974], [9.006, 0.916, 24.126], [0.992, 9.664, 22.369], [10.379, 7.913, 22.655], [2.113, 4.122, 16.517], [6.399, 5.547, 16.639], [0.99, 2.665, 22.367], [1.032, 7.813, 18.469], [0.728, 9.728, 18.303], [10.395, 2.758, 18.417], [3.715, 9.67, 22.171], [5.203, 0.864, 20.55], [2.464, 9.664, 23.756], [2.465, 6.162, 23.75], [7.715, 6.163, 23.758], [8.035, 8.023, 12.487], [3.421, 2.488, 16.855], [5.131, 7.915, 22.652], [4.029, 9.631, 20.104], [3.759, 7.915, 24.122], [6.615, 0.828, 18.376], [3.711, 6.287, 20.067], [10.334, 1.142, 20.459], [7.711, 2.663, 23.755], [2.689, 8.231, 19.533], [4.175, 2.524, 19.942], [1.875, 4.905, 14.461], [1.316, 0.914, 24.182], [2.545, 3.011, 18.836], [3.759, 4.413, 24.121], [10.378, 0.914, 22.655], [1.142, 1.03, 18.827], [6.567, 7.917, 24.183], [6.24, 2.662, 22.364], [7.261, 5.063, 18.981], [5.841, 9.284, 18.928], [1.891, 5.711, 19.411], [9.11, 2.649, 20.04], [3.717, 6.165, 22.166], [7.434, 7.893, 20.58], [6.243, 6.165, 22.368], [5.126, 0.913, 22.655], [1.318, 4.416, 24.18], [3.377, 6.115, 14.996], [8.966, 9.664, 22.171], [7.714, 9.664, 23.755], [10.376, 4.414, 22.655], [9.009, 7.914, 24.128], [1.103, 4.381, 18.198], [1.318, 7.911, 24.181], [8.674, 6.269, 20.047], [6.683, 7.747, 16.342], [7.381, 5.786, 13.634], [4.701, 7.773, 16.387], [7.299, 2.244, 19.523], [10.202, 7.456, 19.993], [8.965, 6.164, 22.172], [0.993, 6.163, 22.361], [6.566, 4.413, 24.179], [7.732, 7.754, 18.224], [4.595, 4.412, 20.554], [5.13, 4.413, 22.65], [6.565, 0.913, 24.181], [3.712, 2.659, 22.168], [3.757, 0.915, 24.13], [9.791, 4.539, 20.393], [8.962, 2.667, 22.171], [4.823, 7.858, 20.677], [6.245, 9.665, 22.362], [10.2, 5.898, 17.6], [8.058, 10.057, 19.282], [7.288, 8.752, 19.331], [8.526, 6.817, 15.86], [7.746, 1.607, 16.919], [9.062, 0.105, 15.3], [6.002, 5.098, 18.058], [3.279, 7.405, 15.903], [4.251, 2.492, 15.022], [6.9, 9.905, 16.471], [2.656, 8.542, 15.164], [9.969, 6.649, 16.198], [6.514, 3.681, 14.456], [6.953, 7.149, 13.21], [10.69, 5.779, 15.137], [7.694, 0.591, 15.693], [6.873, 1.287, 14.645], [10.626, 7.995, 16.452], [5.225, 3.764, 17.978], [0.898, 10.13, 15.083], [6.562, 8.02, 14.411], [5.059, 6.191, 18.594], [4.656, 1.369, 18.093], [2.468, 6.98, 17.147], [1.915, 2.913, 14.084]]}, "run_times": ["melt and quench of 2 cells with the learned potential PET-MAD, 64 runs (169 atoms): 3,320 to 8,867 s each on 4 vCPUs (AMD EPYC).", "r²SCAN relaxation, 127 runs (169 atoms): 142 to 1,340 s each on 16 vCPUs (AMD EPYC, Intel Xeon).", "HSE06 single point, 4 runs (169 atoms): 420 to 1,516 s each on 16 vCPUs (AMD EPYC, Intel Xeon)."]}